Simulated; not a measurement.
{"formula": "CsCuHgCl4", "space_group": "P2_1/m", "property": "electric field gradients and quadrupole couplings", "method": {"name": "r²SCAN+rVV10", "program": "dft", "known_error": "These runs use's own PAW data, which differ from the ground state's."}, "notes": ["The gradients are for atoms at rest. Vzz is the tensor's principal value of largest size. A coupling is the size of eQVzz/h, for the isotope's tabulated quadrupole moment Q (Stone, IAEA, INDC(NDS)-0833, 2021). A site's number counts its element's sites in the structure's order.", "Spin–orbit coupling is left out, which can move the gradients at and beside Hg. In our tests it moved some heavy elements' by next to nothing, and Bi's in Bi₂Se₃ by over half.", "We haven't compared a gradient at Hg with measurement, so the known error doesn't cover it.", "The remaining notes are on the crystal's structure and ground state.", "r²SCAN binds monovalent Cu in halides too weakly against divalent Cu and the metal, by 0.3 to 0.5 eV for each Cu atom in our tests against measurement. So it makes the real CuCl, CuBr and CuI unstable, and halides with less Cu too stable.", "r²SCAN+rVV10 puts Cu's and Ag's filled d levels too high, so such a compound's gap is typically 1 to 2 eV too narrow, and can close."], "caution": "Some of these results are doubtful; see the notes after them.", "structure": {"cell": {"a": 5.747, "b": 7.327, "c": 9.129, "beta": 105.63}, "sites": [["Cs", "2e", 0.2273, 0.25, 0.4184], ["Cu", "2e", 0.2073, 0.25, 0.8109], ["Hg", "2e", 0.6533, 0.25, 0.9377], ["Cl", "2e", 0.0881, 0.25, 0.0396], ["Cl", "2e", 0.8175, 0.25, 0.6473], ["Cl", "4f", 0.3519, 0.5274, 0.7793]], "relaxed_in": "r²SCAN+rVV10", "starting_structure": "a calculated one from the Alexandria database"}, "values": {"sites": {"Cs": {"Vzz_1e21_V_per_m2": 2.26, "asymmetry": 1.0, "isotope": "133Cs", "quadrupole_coupling_size_MHz": 0.187, "highest_NQR_line_MHz": 0.036}, "Cu": {"Vzz_1e21_V_per_m2": 8.59, "asymmetry": 0.47, "isotope": "63Cu", "quadrupole_coupling_size_MHz": 45.7, "highest_NQR_line_MHz": 23.7}, "Hg": {"Vzz_1e21_V_per_m2": -33.6, "asymmetry": 0.02, "Vzz_axis": "along its bonds to Cl and Cu", "isotope": "201Hg", "quadrupole_coupling_size_MHz": 314, "highest_NQR_line_MHz": 157}, "Cl1": {"Vzz_1e21_V_per_m2": 16.4, "asymmetry": 0.59, "isotope": "35Cl", "quadrupole_coupling_size_MHz": 32.3, "highest_NQR_line_MHz": 17.1}, "Cl2": {"Vzz_1e21_V_per_m2": 5.87, "asymmetry": 0.85, "isotope": "35Cl", "quadrupole_coupling_size_MHz": 11.6, "highest_NQR_line_MHz": 6.46}, "Cl3": {"Vzz_1e21_V_per_m2": 12.3, "asymmetry": 0.29, "isotope": "35Cl", "quadrupole_coupling_size_MHz": 24.4, "highest_NQR_line_MHz": 12.4}}}, "ground_state": {"method": "r²SCAN+rVV10", "program": "dft", "energy_above_hull_meV_per_atom": 32, "magnetic_order": "none"}, "notes_on_the_results": {"notes": ["Where the asymmetry is near 1, Vzz's sign and axis say little.", "The remaining notes are on the crystal's structure and ground state.", "The crystal's relaxation moved far from the starting structure."]}, "run_times": {"this_property": ["r²SCAN+rVV10 single point with electric field gradients (14 atoms, 120 k-points): 46 s on 4 vCPUs (Intel Xeon)."]}}